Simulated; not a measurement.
{"formula": "FrCaBiCl6", "space_group": "P312", "property": "orbital make-up of the electronic states", "method": {"name": "r²SCAN+rVV10, with Löwdin's projections of the states", "program": "our DFT code", "known_error": "In our tests on 61 crystals, our DFT code and VASP agreed within 0.05 eV on a centre and 1 point on a share nine times in ten, but another choice of orbitals often changes a share by 10 to 60% of itself, and typically moves a centre by 0.1 eV, or by 0.3 for an early metal's d and 0.7 for a metal's p."}, "notes": ["Our DFT code projects the states on free atoms' orbitals, made orthogonal by Löwdin's method, and our own script averages over energy, so counts and shares are approximate.", "A shell's centre is the mean energy of the middle 80% of its filled states, over all its element's atoms, and its marks are the means around their 10% and 90% points. Its count includes its share of the bonds, so a formally empty shell has one too.", "Energies are from the valence-band top, and states are counted down to −17 eV. A shell may have gaps between its marks, so its centre is a mean and needn't be a level. Weight in a distant band can pull a mark far out, and the centre too.", "The shares of the highest filled and the lowest empty state are means over any states that are degenerate with them. Those within 0.3 eV can differ, since a flatter band nearby can outweigh that state.", "The rest of the states lies in shells that aren't named, such as most elements' outer s, or in no orbital, as between the atoms. Most metals' empty p shells aren't projected on, so their neighbours' counts and shares take in part of that weight.", "The empty d shell of Ca is projected on for the shares, and not for the counts.", "The d shell of Ca is wide enough to take in part of the neighbours' states, so its weight in the filled states can be too high.", "These states are calculated without spin–orbit coupling, which would split Bi 6p.", "The remaining notes are on the crystal's structure and ground state.", "Nearly all the compounds of Fr from which the hull is built are copies of like elements' compounds, so a missing competing phase is likelier than usual.", "Without spin–orbit coupling, the gap in r²SCAN+rVV10 of a compound of Pb, Bi or Po can be far wider than the real one, as it is in PbTe and Bi₂Te₃.", "With spin–orbit coupling a gap in r²SCAN+rVV10 is usually too narrow, so it needn't be nearer the real one than the gap without."], "structure": {"cell": {"a": 7.124, "c": 7.623}, "sites": [["Fr", "1a", 0, 0, 0], ["Ca", "1d", "1/3", "2/3", 0.5], ["Bi", "1f", "2/3", "1/3", 0.5], ["Cl", "6l", 0.3797, 0.0011, 0.7056]], "relaxed_in": "r²SCAN+rVV10", "starting_structure": "a guess, made by putting other elements into another crystal's structure, with its cell estimated from like compounds, by learned potentials and a fit to DFT's volumes"}, "values": {"filled_shells": {"Bi 6s": {"electrons_per_atom": 2.0, "centre_eV": -8.59, "lower_mark_eV": -12.6, "upper_mark_eV": -1.1}, "Bi 6p": {"electrons_per_atom": 1.8, "centre_eV": null, "lower_mark_eV": null, "upper_mark_eV": -2.9}, "Cl 3p": {"electrons_per_atom": 5.6, "centre_eV": -1.44, "lower_mark_eV": -2.9, "upper_mark_eV": -0.7}}, "shares_within_0.3_eV_of_the_valence_band_top_percent": {"Cl 3p": 82, "Bi 6s": 15, "Ca 3d": 1, "the rest": 1}, "shares_within_0.3_eV_of_the_conduction_band_bottom_percent": {"Bi 6p": 62, "Cl 3p": 22, "Ca 3d": 1, "the rest": 14}, "shares_of_the_highest_filled_state_percent": {"Cl 3p": 83, "Bi 6s": 15, "Ca 3d": 1, "the rest": 1}, "shares_of_the_lowest_empty_state_percent": {"Bi 6p": 62, "Cl 3p": 20, "Ca 3d": 2, "the rest": 15}}, "ground_state": {"method": "r²SCAN+rVV10", "program": "our DFT code", "energy_above_hull_meV_per_atom": 41, "magnetic_order": "none"}, "notes_on_the_results": {"notes": ["Part of Bi 6p lies far down, among the s bands, which pull its lower mark down to −13.8 eV, and can pull its centre too, which comes out at −4.33 eV, so neither is given as a value."]}, "run_times": {"this_property": ["Our DFT code, r²SCAN+rVV10 single point with density of states, 2 runs (9 atoms, 4×4×4 k-mesh, 648-point k-mesh for the density of states): 14 to 23 s each on 16 vCPUs.", "Of these, the runs added for the analysis of the shells (methods run: r²SCAN+rVV10) used 6.1 vCPU-minutes.", "Of these, the runs added for the analysis of the band edges (methods run: r²SCAN+rVV10) used 3.7 vCPU-minutes.", "A calculation may also rest on runs that weren't added for it."]}}